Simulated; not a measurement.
{"formula": "YCuAg", "space_group": "P2_1/c", "property": "relaxed structure and formation energy", "method": {"name": "r²SCAN", "program": "dft", "known_error": "On alloys and other crystals with few anions or none in our tests, it missed measured formation enthalpies by 0.05 eV per atom and volumes by 1.5% on average. Its competing phases and elements may have used any of our builds. Put on one zero, their energies agreed within 0.13 meV per atom in nine of ten, but about one magnetic run in fifty ended in another state."}, "notes": ["A learned potential took the relaxation's first steps, and DFT finished it. No distortion of lower symmetry was looked for, except any that an order of spins or orbitals brings, so the crystal may be unstable against one.", "The hull is built from a list of measured and predicted phases of these elements, in the same method. Most of those were relaxed by a learned potential and then loosely by DFT, which in a few left the potential's cell as it was.", "In our tests the cohesive energies of 22 transition metals missed by 0.4 eV per atom on average, and a compound carries its elements' errors in proportion.", "The states at the Fermi level are averaged over about 0.1 eV.", "The formation energy is relative to hcp Y (ferromagnetic in r²SCAN, unlike the real metal; the moments lower that metal by about 40 meV per Y atom), fcc Cu and fcc Ag."], "values": {"formation_energy_eV_per_atom": -0.26, "energy_above_hull_meV_per_atom": 19, "cohesive_energy_eV_per_atom": 3.89, "band_gap_eV": 0.0, "states_at_fermi_level_per_eV_per_atom": 0.64, "unenhanced_sommerfeld_coefficient_mJ_per_K2_per_mol_of_atoms": 1.51, "density_g_per_cm3": 7.33, "volume_Å3_per_atom": 19.65, "magnetic_order": "none", "dimensions_of_bonding": 3, "is_polar": false, "nearest_neighbours_Å": {"Cu–Cu": 2.41, "Cu–Ag": 2.59, "Y–Cu": 2.89}, "neighbours": {"Y": "5 Cu at 2.89 to 3.03 Å, 6 Ag at 3.05 to 3.53 Å and 2 Y at 3.64 Å", "Cu": "1 Cu at 2.41 Å, 3 Ag (1 at 2.59, 1 at 2.65 and 1 at 2.73 Å) and 5 Y at 2.89 to 3.03 Å", "Ag": "3 Cu (1 at 2.59, 1 at 2.65 and 1 at 2.73 Å), 6 Y at 3.05 to 3.53 Å and 3 Ag (2 at 3.05 and 1 at 3.07 Å) [distorted anticuboctahedron]"}, "lowest_mixture_of_other_formulas": [{"formula": "YAg2", "space_group": "I4/mmm", "share_of_atoms": 0.5, "formation_energy_eV_per_atom": -0.315, "structure_is_from": "the Materials Project"}, {"formula": "YCu2", "space_group": "Imma", "share_of_atoms": 0.5, "formation_energy_eV_per_atom": -0.244, "structure_is_from": "the Materials Project"}], "energy_above_that_mixture_meV_per_atom": 19}, "structure": {"cell": {"a": 6.232, "b": 5.343, "c": 7.591, "beta": 111.05}, "sites": [["Y", "4e", 0.1934, 0.1188, 0.3747], ["Cu", "4e", 0.1694, 0.6223, 0.5181], ["Ag", "4e", 0.4134, 0.5953, 0.296]], "relaxed_in": "r²SCAN", "before_relaxation": {"source": "a calculated one from the Alexandria database", "space_group": "P2_1/c", "cell": {"a": 6.302, "b": 5.4, "c": 7.632, "beta": 111.1}, "sites": [["Y", "4e", 0.1921, 0.1192, 0.3745], ["Cu", "4e", 0.1674, 0.6234, 0.5168], ["Ag", "4e", 0.4137, 0.594, 0.2953]]}}, "notes_on_the_results": {"notes": ["Another structure of this formula, one built by analogy with a form of NdCuAg, in space group C2/m, lies 13 meV per atom below the crystal. That structure has a formation energy of −0.273 eV per atom and 19.6 Å³ per atom, and is listed with 6 atoms in its primitive cell. On its own mesh of k-points, that structure's gap is zero in r²SCAN.", "No lower state came from starting with parallel or opposed spins."]}, "run_times": {"relaxation_and_ground_state": ["The learned potential PET-MAD, first guess at the structure, which DFT may not use (12 atoms): 17 s on 4 vCPUs (AMD EPYC).", "r²SCAN single point, 3 runs (12 atoms): from 11 s (144 k-points, light settings) to 31 s (36 k-points, spin-polarised) on 4 vCPUs (Intel Xeon), summing to 55 s.", "r²SCAN single point, 9 runs: from 9 s (12 atoms, 144 k-points, spin-polarised, light settings) to 43 s (24 atoms, 80 k-points, spin-polarised, light settings) on 16 vCPUs (Intel Xeon), summing to 2.9 min.", "r²SCAN relaxation (12 atoms, 160 k-points, 5 steps): 14 s on 16 vCPUs (Intel Xeon).", "r²SCAN single point with band energies (12 atoms, 200 k-points, bands at 280 k-points): 23 s on 16 vCPUs (Intel Xeon).", "Together these used 60 vCPU-minutes."]}}